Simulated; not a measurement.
{"formula": "HgCdTe2", "space_group": "Pmn2_1", "property": "point defect", "of": {"defect": "Hg vacancy"}, "method": {"name": "HSE06 supercell at one k-point, with the atoms held where r²SCAN+rVV10 left them after a search in PBEsol, and corrected for its size", "program": "VASP 6.6.1, with our DFT code for the band gap and the permittivities, and pydefect 0.10.1 for the correction"}, "notes": ["The remaining notes are on the crystal's structure and ground state.", "The ground state's two gaps alone don't show whether spin–orbit coupling has inverted the bands.", "With spin–orbit coupling a gap in r²SCAN+rVV10 is usually too narrow, unless the bands are inverted, so it needn't be nearer the real one than the gap without."], "caution": "Some of these results are doubtful; see the notes after them.", "structure": {"cell": {"a": 4.604, "b": 7.965, "c": 7.568}, "sites": [["Hg", "2a", 0, 0.0829, 0], ["Cd", "2a", 0, 0.4177, 0.4997], ["Te", "2a", 0, 0.0841, 0.3739], ["Te", "2a", 0, 0.4173, 0.8729]], "relaxed_in": "r²SCAN+rVV10", "starting_structure": "a calculated one from the Alexandria database"}, "values": {"host_band_gap_eV": 0.72, "stable_charges": [2, 0, -2], "further_charges_may_be_stable": true, "transition_levels": [{"charges": "+2/0", "above_valence_band_eV": 0.07, "below_conduction_band_eV": 0.65}, {"charges": "0/-2", "above_valence_band_eV": 0.38, "below_conduction_band_eV": 0.34}]}, "ground_state": {"method": "r²SCAN+rVV10", "program": "our DFT code", "energy_above_hull_meV_per_atom": 9, "magnetic_order": "none"}, "notes_on_the_results": {"notes": ["Charges from +2 to −2 were calculated, in a supercell of 48 atoms whose images lie 11.0 Å apart. There, at one mean-value k-point, away from Γ, VASP relaxed 30 defect structures with PBEsol, and then, with r²SCAN+rVV10, the best at each charge that the defect held. A relaxation stops, often at its first step in the second functional, once it is predicted to gain under 4 meV more in the first or 8 meV in the second, and that gain is counted. One that runs out of steps may have up to 50 meV left. The size correction (after Kumagai and Oba) uses a static permittivity of 13.5 to 14.5 by axis, from our DFT code's perturbation theory with r²SCAN. That functional gives this crystal a direct gap of only 0.34 eV, so the permittivity is a rough one, from a coarse k-mesh that avoids the points of high symmetry.", "VASP then ran HSE06 on four of the defect's structures and on the perfect cell, with the atoms held. Those are the states that were stable in r²SCAN or might become so, and the hybrid hasn't tested any other charge. The valence-band top is the perfect cell's highest level, moved by r²SCAN's step from its k-point to the true top, and the gap of 0.7 eV is HSE06's by our DFT code. These values leave out spin–orbit coupling, which narrows the ground state's gap by 0.23 eV.", "As the Fermi level rises through the gap, the defect's charge goes from +2 to 0, then −2. (+2/0) lies 0.07 eV above the valence-band top and 0.65 eV below the conduction-band bottom. It takes more than one electron at once, and there the charge +1 lies at most 0.07 eV higher (which is what a free hole adds to the charge of 0), so the size of any negative U isn't known. (0/−2) lies 0.38 eV above the valence-band top and 0.34 eV below the conduction-band bottom. It takes more than one electron at once (negative U), and there the charge −1 lies 0.12 eV higher.", "Counting from the valence-band top, the study from r²SCAN+rVV10's energies, in the same gap, has (0/−2) at 0.26 eV.", "At a charge of −2, its 4 nearest Te (at first 2.83 Å away) move about 0.3 Å inwards. At a charge of 0, its 4 nearest Te (at first 2.83 Å away) move by 0.3 to 0.7 Å inwards, and two Te have formed a bond of 2.82 Å. At a charge of +2, one Te atom nearby moves 3.5 Å, into the empty site, and then has 3 Te at 2.90 to 2.95 Å.", "At a charge of 0 or above, the vacancy's holes can bond the anions around it in many ways. So further starting structures brought those anions together, or moved one towards the empty site. The most promising new structures, if any, were also relaxed in r²SCAN+rVV10, and count where it finds them clearly lower. A still lower one isn't ruled out. That near the valence-band top, and at so high a charge, (+2/0) may not lie in the gap at all, given the error of the correction for the cell's size.", "At a charge of +2 it has in effect become Te on Hg's site beside a vacancy of Te. No barrier to that change was calculated, so a plain vacancy may persist, with other levels. Only the nearest neighbours are listed, so longer bonds may be left out.", "Another form of this crystal is 5 meV per atom lower, so this one may be unstable to a distortion that this supercell can't hold.", "The remaining notes are on the crystal's structure and ground state.", "In r²SCAN+rVV10, a gap as narrow as this crystal's is often half the real one, or less."], "on_the_method": {"known_error": "This sort of defect wasn't checked systematically, but donors' levels deeper than 0.1 eV were 0.3 eV from measured ones on average, and anion vacancies' 0.5 eV."}}, "run_times": {"this_property": ["Our DFT code, r²SCAN single point, 2 runs (8 atoms): 10 s (45 k-points) and 20 s (144 k-points) on 4 vCPUs.", "Our DFT code, r²SCAN single point with band energies (8 atoms, 90 k-points, bands at 111 k-points): 14 s on 16 vCPUs (AMD EPYC).", "Our DFT code, r²SCAN single point with band energies, 2 runs (8 atoms, 90 k-points, bands at 4 k-points): 15 to 18 s each on 4 vCPUs (AMD EPYC).", "Our DFT code, HSE06 single point (8 atoms, 54 k-points): 1.8 min on 16 vCPUs (AMD EPYC).", "Our DFT code, r²SCAN single point with band energies (8 atoms, 72 k-points, bands at 4 k-points): 15 s on 4 vCPUs (AMD EPYC).", "Our DFT code, r²SCAN DFPT permittivity and Born charges with their ground state (8 atoms, 45 k-points): 3.0 min on 16 vCPUs (AMD EPYC).", "Our DFT code, r²SCAN DFPT Γ-point phonons with their ground state (8 atoms, 45 k-points): 15 min on 16 vCPUs (AMD EPYC).", "pydefect, finite-size charge corrections, 27 runs: 2 to 4 s each on 4 vCPUs, summing to 66 s.", "Its runs, timed or not, include those on the perfect crystal, and the semilocal search for the defect's structures."]}}